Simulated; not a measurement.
{"material": "amorphous SiO₂/largely crystalline HfO₂ with an oxide layer of 75% Mg and 25% Y", "family": "dipole layers between amorphous silica and largely crystalline hafnia", "design": {"dopant": "Mg", "codopant": "Y", "share": 25}, "added_cations_1e14_per_cm2": {"Mg": 5.44, "Y": 1.81}, "method": "Learned potentials made this structure. NEP89 quenched the two films, and PET-MAD relaxed them, and then, with every mass set to 25 u, melted the middle of the stack at 5000 K, held it at 3200 K for 4.5 ps, cooled it to 1400 K in 9 ps and then to 100 K, and relaxed it. r²SCAN at 500 eV (PAW, Γ point, dipole correction) then relaxed it for up to 12 steps, towards 0.12 eV/Å. Atoms tagged 0 stayed where the potentials put them, and those tagged 2 moved as one body. The undoped stacks' and crystalline oxides' values were calculated beforehand in the DFT code, with the same PAW files. A threshold shift is the vacuum step of a blank, which is the same stack with a layer of HfO₂, less this stack's.", "check_against_measurements": "This method missed its check: for six elements, differences between mean shifts were 0.32 V off, where 0.25 was allowed and predicting no change gives 0.44. That supports a large change's direction, and not its size. The other quantities are unchecked. Measured with Y alone, in other stacks: −0.14 V for 0.1 nm of its oxide, and −0.22 V for 0.7 nm (Zheng et al., IEEE Transactions on Electron Devices, 2022).", "limits": "There is no silicon channel, gate metal or fixed charge, and the layer was put at the interface by hand. The potentials have no explicit long-range electrostatics. PET-MAD's energies favour large dipoles more than r²SCAN's do, so it probably exaggerates differences between layers. The slab's free faces can set its gap. The melt's height is fixed by an assumed volume for each oxide, which the added thickness mostly repeats.", "note": "This is one small glass. Its step scatters from glass to glass by 0.6 to 1.2 V, depending on the layer, so only the mean of many is a prediction. A state's shares are as the DFT code divides it among the atoms, and another division would give other shares.", "zero_of_the_shifts": "The blank only adds HfO₂ to HfO₂, which should shift nothing, yet its vacuum step lies 0.26 ± 0.05 V from that of the stack with no layer, for an unknown cause. So the zero of these shifts is unsure by about that much, and those from the blank were mostly more negative than the measured ones.", "threshold_shift_of_all_cells_V": {"mean": -0.3, "standard_error": 0.068, "cells": 128, "mean_from_the_stack_with_no_layer": -0.035}, "r2SCAN": {"vacuum_step_hafnia_less_silica_eV": -0.507, "slab_gap_eV": 4.177, "highest_filled_state_shares": {"O": 0.94, "Si": 0.0, "Hf": 0.04, "Mg": 0.01, "Y": 0.01}, "lowest_empty_state_shares": {"O": 0.64, "Si": 0.21, "Hf": 0.06, "Mg": 0.08, "Y": 0.01}, "threshold_shift_V": -1.334, "largest_force_left_eV_per_angstrom": 0.236, "dopants": {"Mg": {"effective_coordination_number": 4.04, "oxygen_bond_angstrom": 2.006, "share_of_its_oxygens_on_Si": 0.75, "share_of_its_oxygens_on_Hf": 0.45}, "Y": {"effective_coordination_number": 3.9, "oxygen_bond_angstrom": 2.145, "share_of_its_oxygens_on_Si": 0.75, "share_of_its_oxygens_on_Hf": 0.38}}, "Si_O_Si_bridges": 39, "oxygens_on_one_Si": 18, "O_O_bonds": 0}, "structure_from_the_learned_potentials": {"cell_angstrom": [10.5, 10.5, 29.0], "elements": "O Si O Si O O Si Si O Si O Si O O O O Si O O O O Si Si O O O Si O O O O O Si O O O O Si O O O O Si O O Si Si Si O O O Si O O Si O O O O O O Si Si O O O O O Si Si Si Si O Hf O O Hf O O O Hf Hf O O O Hf O Hf O Hf O O Hf O O O O Hf O O O O O Hf Hf O O Hf Hf O O Hf Hf O Hf O O Hf O O O O O O O O Hf O Hf O Hf O O O O O O Hf O O O Hf Hf Hf O Mg Mg O O Mg Mg O O O Mg Y O Mg Y O O", "tags": "00111000011111000101011110011001010101110110101111110011011000000000001111222222211212111121222212111111212122222222212111122221112212121111211111111111111111111", "positions_angstrom": [[10.264, 2.8, 5.76], [2.263, 7.018, 7.305], [1.153, 5.854, 10.634], [9.376, 8.601, 15.204], [3.403, 7.094, 11.389], [3.798, 2.827, 8.55], [10.419, 5.594, 7.8], [8.931, 3.667, 6.269], [3.517, 6.931, 6.302], [4.061, 8.61, 11.326], [5.74, 3.208, 10.356], [4.131, 3.351, 10.039], [7.176, 7.218, 12.395], [5.424, 8.606, 10.425], [2.628, 7.058, 8.885], [5.298, 7.05, 8.125], [6.586, 6.3, 8.718], [9.526, 9.471, 13.753], [7.691, 7.498, 8.783], [9.153, 6.093, 10.982], [1.378, 5.684, 7.121], [0.452, 10.216, 13.316], [5.359, 0.605, 16.302], [9.284, 2.587, 10.327], [0.386, 0.067, 11.601], [4.754, 1.205, 6.608], [3.985, 2.627, 6.945], [7.843, 9.847, 10.257], [0.583, 1.084, 14.17], [5.816, 10.239, 8.579], [1.142, 0.468, 6.39], [5.835, 10.26, 17.683], [9.658, 3.0, 8.83], [4.484, 8.855, 12.859], [2.437, 2.69, 6.397], [2.753, 3.82, 13.585], [10.167, 6.987, 8.577], [7.526, 6.038, 11.456], [3.607, 4.881, 10.035], [1.771, 9.375, 13.724], [7.506, 3.908, 5.483], [2.793, 9.528, 10.773], [6.702, 9.085, 9.48], [3.308, 9.922, 7.7], [3.712, 1.357, 13.664], [5.055, 7.336, 6.538], [1.201, 9.629, 10.423], [10.395, 6.852, 10.205], [6.478, 5.796, 10.238], [7.595, 4.439, 11.993], [0.341, 8.283, 10.729], [1.346, 4.478, 14.187], [1.452, 8.335, 6.796], [1.031, 9.946, 8.797], [2.716, 6.185, 10.25], [3.403, 2.619, 11.285], [5.306, 8.948, 6.314], [0.082, 3.927, 13.278], [0.147, 8.883, 16.138], [5.923, 6.235, 5.673], [10.247, 4.506, 8.982], [1.723, 9.815, 7.375], [6.281, 4.722, 6.244], [6.855, 5.044, 7.733], [4.933, 3.802, 6.316], [8.547, 2.899, 7.652], [9.44, 5.187, 6.579], [0.447, 2.175, 8.245], [0.943, 2.064, 6.676], [4.836, 10.209, 7.273], [3.718, 2.721, 12.912], [6.521, 3.179, 11.779], [5.54, 2.203, 16.746], [0.303, 9.42, 18.082], [0.591, 6.382, 23.454], [0.586, 8.824, 23.516], [9.341, 2.436, 23.093], [2.337, 6.431, 21.495], [4.087, 6.381, 23.452], [2.338, 1.184, 21.511], [2.337, 7.677, 23.084], [4.016, 3.788, 18.112], [9.385, 8.234, 18.89], [9.337, 9.156, 21.702], [7.523, 4.859, 15.886], [5.84, 2.436, 23.093], [4.331, 7.542, 19.018], [5.836, 1.041, 19.427], [9.25, 0.226, 17.869], [2.508, 6.453, 19.377], [5.835, 6.435, 21.494], [0.88, 3.787, 15.638], [0.59, 5.018, 21.977], [2.338, 3.902, 21.696], [7.589, 8.824, 23.517], [0.588, 3.58, 23.512], [7.499, 10.423, 19.886], [9.338, 7.68, 23.086], [7.31, 2.358, 18.945], [2.399, 2.648, 17.678], [8.074, 2.339, 15.253], [5.777, 4.74, 17.837], [2.485, 5.178, 17.829], [9.338, 6.335, 19.291], [4.088, 10.27, 21.993], [1.814, 8.157, 18.735], [9.341, 6.432, 21.498], [0.655, 3.994, 17.71], [7.589, 10.272, 21.996], [5.84, 3.906, 21.698], [7.59, 1.138, 23.47], [2.339, 2.434, 23.094], [0.588, 10.27, 21.994], [9.342, 3.902, 21.694], [7.592, 5.018, 21.975], [0.592, 1.137, 23.47], [4.086, 8.822, 23.514], [9.266, 1.56, 19.291], [4.09, 1.136, 23.469], [2.016, 0.029, 17.854], [4.105, 5.088, 19.837], [9.86, 5.556, 17.599], [0.511, 0.111, 19.884], [5.839, 9.16, 21.706], [7.592, 3.581, 23.508], [5.839, 1.188, 21.511], [5.838, 7.678, 23.084], [0.656, 5.465, 19.83], [7.337, 6.762, 16.029], [0.564, 2.644, 19.406], [4.088, 5.018, 21.977], [2.337, 9.156, 21.702], [7.052, 7.297, 18.013], [9.339, 1.183, 21.512], [9.385, 2.916, 17.585], [7.586, 6.383, 23.448], [4.007, 10.405, 19.779], [2.234, 1.379, 19.337], [4.219, 2.4, 19.482], [6.121, 0.248, 14.928], [4.088, 3.579, 23.51], [7.475, 3.244, 16.933], [3.578, 9.157, 17.869], [5.878, 6.198, 19.243], [1.673, 6.033, 14.253], [6.643, 1.876, 14.083], [7.737, 9.3, 18.059], [3.836, 0.13, 16.229], [7.346, 1.838, 12.175], [9.96, 2.591, 14.791], [8.68, 0.844, 11.035], [5.369, 3.234, 12.975], [5.757, 7.318, 14.998], [7.961, 8.958, 15.977], [2.487, 0.522, 14.846], [3.069, 7.629, 14.356], [3.267, 8.031, 16.368], [9.716, 4.15, 11.616], [6.521, 8.796, 13.739], [7.649, 5.361, 19.878], [8.951, 7.087, 14.819]]}, "structure_after_r2SCAN": {"cell_angstrom": [10.5, 10.5, 29.0], "elements": "O Si O Si O O Si Si O Si O Si O O O O Si O O O O Si Si O O O Si O O O O O Si O O O O Si O O O O Si O O Si Si Si O O O Si O O Si O O O O O O Si Si O O O O O Si Si Si Si O Hf O O Hf O O O Hf Hf O O O Hf O Hf O Hf O O Hf O O O O Hf O O O O O Hf Hf O O Hf Hf O O Hf Hf O Hf O O Hf O O O O O O O O Hf O Hf O Hf O O O O O O Hf O O O Hf Hf Hf O Mg Mg O O Mg Mg O O O Mg Y O Mg Y O O", "tags": "00111000011111000101011110011001010101110110101111110011011000000000001111222222211212111121222212111111212122222222212111122221112212121111211111111111111111111", "positions_angstrom": [[10.264, 2.8, 5.76], [2.263, 7.018, 7.305], [1.158, 5.853, 10.608], [9.581, 8.432, 14.791], [3.399, 7.089, 11.372], [3.798, 2.827, 8.55], [10.419, 5.594, 7.8], [8.931, 3.667, 6.269], [3.517, 6.931, 6.302], [4.101, 8.591, 11.311], [5.77, 3.234, 10.27], [4.154, 3.339, 10.027], [7.213, 7.258, 12.257], [5.448, 8.589, 10.402], [2.628, 7.058, 8.885], [5.298, 7.05, 8.125], [6.586, 6.3, 8.718], [9.664, 9.451, 13.47], [7.691, 7.498, 8.783], [9.172, 6.109, 10.928], [1.378, 5.684, 7.121], [0.529, 10.328, 13.164], [5.488, 0.377, 15.963], [9.279, 2.574, 10.305], [0.445, 0.17, 11.473], [4.754, 1.205, 6.608], [3.985, 2.627, 6.945], [7.894, 9.836, 10.179], [0.598, 1.123, 14.105], [5.816, 10.239, 8.579], [1.142, 0.468, 6.39], [6.028, 10.012, 17.285], [9.658, 3.0, 8.83], [4.493, 8.758, 12.855], [2.437, 2.69, 6.397], [2.82, 3.974, 13.397], [10.167, 6.987, 8.577], [7.56, 6.035, 11.395], [3.607, 4.861, 10.049], [1.88, 9.55, 13.501], [7.506, 3.908, 5.483], [2.85, 9.524, 10.728], [6.723, 9.076, 9.464], [3.308, 9.922, 7.7], [3.748, 1.533, 13.805], [5.055, 7.336, 6.538], [1.256, 9.65, 10.399], [10.424, 6.884, 10.203], [6.469, 5.778, 10.219], [7.644, 4.437, 11.914], [0.403, 8.302, 10.739], [1.324, 4.478, 13.919], [1.452, 8.335, 6.796], [1.031, 9.946, 8.797], [2.719, 6.169, 10.24], [3.475, 2.549, 11.263], [5.306, 8.948, 6.314], [0.126, 3.79, 13.042], [0.421, 8.599, 15.679], [5.923, 6.235, 5.673], [10.247, 4.506, 8.982], [1.723, 9.815, 7.375], [6.281, 4.722, 6.244], [6.855, 5.044, 7.733], [4.933, 3.802, 6.316], [8.547, 2.899, 7.652], [9.44, 5.187, 6.579], [0.447, 2.175, 8.245], [0.943, 2.064, 6.676], [4.836, 10.209, 7.273], [3.773, 2.787, 12.879], [6.561, 3.196, 11.681], [5.613, 1.967, 16.433], [0.442, 9.236, 17.622], [0.693, 6.127, 22.973], [0.688, 8.569, 23.034], [9.442, 2.181, 22.611], [2.439, 6.176, 21.014], [4.188, 6.126, 22.971], [2.44, 0.929, 21.03], [2.439, 7.422, 22.603], [4.115, 3.572, 17.616], [9.59, 8.096, 18.525], [9.439, 8.901, 21.221], [7.785, 4.506, 15.348], [5.942, 2.181, 22.612], [4.482, 7.309, 18.608], [5.952, 0.824, 18.972], [9.421, 0.064, 17.412], [2.642, 6.259, 18.91], [5.936, 6.18, 21.013], [0.912, 3.814, 15.374], [0.692, 4.763, 21.496], [2.44, 3.647, 21.214], [7.691, 8.569, 23.036], [0.69, 3.325, 23.03], [7.622, 10.19, 19.423], [9.44, 7.425, 22.604], [7.433, 2.137, 18.585], [2.445, 2.477, 17.209], [8.123, 2.001, 15.046], [5.923, 4.492, 17.365], [2.606, 5.003, 17.372], [9.326, 6.209, 18.859], [4.19, 10.015, 21.512], [1.973, 7.994, 18.305], [9.443, 6.177, 21.017], [0.737, 3.896, 17.426], [7.691, 10.017, 21.514], [5.942, 3.651, 21.217], [7.691, 0.883, 22.989], [2.44, 2.178, 22.612], [0.69, 10.015, 21.513], [9.444, 3.647, 21.212], [7.693, 4.763, 21.493], [0.693, 0.882, 22.989], [4.188, 8.567, 23.032], [9.399, 1.357, 18.866], [4.191, 0.881, 22.988], [2.115, -0.121, 17.3], [4.209, 4.84, 19.35], [9.763, 5.464, 17.111], [0.66, -0.107, 19.41], [5.941, 8.905, 21.224], [7.694, 3.326, 23.027], [5.941, 0.933, 21.03], [5.939, 7.423, 22.603], [0.721, 5.247, 19.263], [7.915, 6.365, 15.777], [0.7, 2.44, 19.023], [4.19, 4.763, 21.495], [2.439, 8.902, 21.221], [7.407, 7.007, 17.783], [9.441, 0.928, 21.031], [9.489, 2.802, 17.243], [7.688, 6.128, 22.967], [4.107, 10.181, 19.298], [2.344, 1.17, 18.861], [4.301, 2.177, 18.984], [6.256, 0.068, 14.604], [4.189, 3.324, 23.028], [7.553, 3.04, 16.605], [3.714, 8.912, 17.466], [6.009, 5.942, 18.788], [1.454, 6.054, 13.858], [6.656, 1.755, 13.866], [7.909, 9.096, 17.667], [4.004, -0.178, 15.879], [7.354, 1.836, 12.026], [9.943, 2.61, 14.623], [8.723, 0.808, 10.997], [5.424, 3.264, 12.886], [6.203, 6.911, 15.048], [8.233, 8.724, 15.676], [2.468, 0.618, 14.92], [2.784, 7.655, 14.091], [3.484, 7.701, 16.018], [9.72, 4.17, 11.469], [6.514, 8.505, 13.824], [7.736, 5.036, 19.436], [9.219, 6.924, 14.343]]}, "run_times": ["melt and quench of 2 cells with the learned potential PET-MAD, 64 runs (161 atoms): 2,203 to 5,291 s each on 4 vCPUs (AMD EPYC, Intel Xeon).", "r²SCAN relaxation, 128 runs (161 atoms): 107 to 1,640 s each on 16 vCPUs (AMD EPYC, Intel Xeon).", "HSE06 single point, 4 runs (161 atoms): 355 to 599 s each on 16 vCPUs (AMD EPYC)."]}